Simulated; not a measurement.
{"title": "A matched pair for the selective deposition of HfO₂: Hf(NMe₂)₄, with aniline as the inhibitor, on Co(0001) and on HfO₂", "precursor": "Hf(NMe₂)₄ [tetrakis(dimethylamido)hafnium]", "inhibitor": "aniline", "co-reactant": "H₂O [water]", "series": ["Selective deposition: Hf(NMe₂)₄ [tetrakis(dimethylamido)hafnium], after aniline, on two surfaces. The first is each member in turn, and the second is amorphous HfO₂ with 6.7 OH per nm²", "Selective deposition: Hf(NMe₂)₄ [tetrakis(dimethylamido)hafnium], after each inhibitor, on two surfaces. The first is bare Co(0001), and the second is amorphous HfO₂ with 6.7 OH per nm²"], "method": "Plane-wave PAW DFT, on periodic slabs. Learned potentials quenched any glass and proposed the poses and paths, and r²SCAN+rVV10 refined the lowest, so it gives the structures, bond lengths and charges. The other functionals' energies are single points on those structures, with hybrids only where the slab has a gap. A lower pose or path may exist, and only a few sorts of first reaction were searched. On a layer those were up to three sorts at what is left of the surface, and one attack on the inhibitor.", "known_errors": "Such calculations failed our test of whether they predict a measured selectivity. A kinetic rule, which we fixed beforehand, turned their energies into a call of growth on one surface, on the other, or with no selectivity. It was right for 22 of 50 published cases (44%), where always saying “no selectivity” is right for 25. Of the 25 selective cases it got 6 and had 3 backwards, and it called 9 of the other 25 selective. Where all the functionals agreed it was right for 19 of 38. On 24 further cases it got 11, as does that same guess. This tests the slabs, the energies and that rule together, and says nothing of any one energy's accuracy. The simpler comparisons of rates that are given here weren't tested themselves, and neither they nor the methods' agreement should be read as a forecast of whether or where a film grows. Each surface is one small, ideal patch, which is taken to stay as it is. A rate is that of the most reactive site that was found, however scarce, so a face with few such sites can seem as reactive as one with many. Steps, grain boundaries, dirt, later reactions, the precursor's decomposition in the gas and the growth of nuclei are left out, so a ratio of first steps' rates isn't a film's selectivity. This method's transition states missed our check against measurements: r²SCAN+rVV10 put 18 of 19, mostly of small molecules on silicon and metals, lower against the gas than experiments do, and was off by 0.38 eV on average (76% of their mean size, or 3.7 decades in a rate at 250 °C), and rev-vdW-DF2 by 0.30 eV (59%). A second check judged r²SCAN+rVV10's mean errors by pass marks that we fixed beforehand. Its measurements are mostly of small molecules, and its desorptions mostly of weakly bound ones, near 200 K. The 55 free-energy barriers to desorption from metals were 22% off, mostly too high, which passes, but is no better than guessing one value for all (rev-vdW-DF2 was 30% off, mostly too low, and misses). Without Au and Ag r²SCAN+rVV10's error is 32%, which would miss. The 31 on bare oxides and graphite were 18% off, which passes (rev-vdW-DF2 was 29% off, and misses). The 20 prefactors of desorption were 1.5 decades off, mostly too high, which only just passes, but is no better than guessing one value for all. The 16 free-energy barriers to a first reaction on metals were 26% off, mostly too low, which misses (rev-vdW-DF2 was 26% off, mostly too low, and misses). The 14 free-energy barriers to a layer's decomposition on metals were 51% off, mostly too high, which misses, and is no better than guessing one value for all (rev-vdW-DF2 was 50% off, and misses). The worst was four times too high, in a perfect layer that left its fragments no free site, and 3 more layers gave no value. The 10 chances that a precursor reacts at a collision were 4.2 decades off, too high in 8, which misses, and is no better than guessing one value for all (rev-vdW-DF2 was 4.0 decades off, too high in 8, and misses). About half of those references are our estimates from the dose that saturates a face, whereas the calculation is for its best site. The 12 chances that H₂ or CH₄ reacts at a collision with a metal were 1.6 decades off, too high in 12, which passes (rev-vdW-DF2 was 1.0 decades off, too high in 10, and passes). The 43 full layers' densities were 27% off, which misses. On metals the outcome was right for 42 of 43 molecules that react on heating, and 18 of 27 that leave whole, which misses. Another 5 of its slowest cases hadn't ended. No rate was checked for a precursor of Mo, Ru or Hf, on a native oxide, or for any precursor on a layer.", "definitions": "Energies are electronic ones, in eV, with no zero-point term. A binding energy, a top and a reaction energy count from the surface and the molecule apart, and are negative where they lie lower. A reaction's top is its highest saddle, or what stands in for one, and its products may lie higher still. Its barrier is that top above the whole molecule's bound state, as it's given. No barrier was searched between that state and the gas or a path's start, so the desorption barrier is taken as the binding's size. A reaction's values are those of the site where its path was followed, and its product may lie lower at another. A table of the fastest reaction's rates takes each method's own fastest at each temperature. But on a layer each reaction's way in from the gas was followed too, and gives the top where it's the harder step. A layer's loss counts from the intact layer, with any co-reactant apart. It's that of one of the better-held molecules, so a weaker one may go sooner, and the last ones later. A method that has no value for it is given r²SCAN+rVV10's in the fates. Those and the uptakes are a freshly dosed layer's, before any co-reactant. A star marks what is bound to the surface, and ·H a molecule or ligand that has taken up a hydrogen.", "rates": {"about": "Rates are by transition-state theory, from each named method's energies on r²SCAN+rVV10's structures, with a value for each temperature. The spread is the range of the methods' logarithms. rev-vdW-DF2 and optB88-vdW are close kin, so their agreement shows little. Gases are ideal, with their translation, rigid rotation, symmetry number and spin. Calculated vibrations are r²SCAN+rVV10's harmonic ones, of the whole molecule and of the surface's light atoms that it engages. A small imaginary one counts as real, and any under 50 cm⁻¹ is raised to that. Estimated vibrations come from a rule of ours, which turns a gas's rigid motions into soft vibrations and is fitted to calculated ones, so their prefactors are only typical ones. On 919 calculated states, most of them outside that fit, it misses the free energy's thermal part by 12% on average (about 13-fold in a rate at 280 °C), and by far more with bulky ligands, so it's shifted to match a like calculated state where there is one. For a bulky precursor that is bonded or reacting on an insulator's layer, that shift instead comes from fits of ours to how tightly its structure is held, made on about 4,000 calculated states. With each face left out in turn, they miss those states' thermal part by 5% on average (about threefold in a rate at 250 °C). They're less sure in the most crowded states, and at a top that is no saddle. On a conductor's layer the same fits are used, and are less sure, since they were made on insulators. They're corrected there by half of their mean miss on the clean face, for that precursor or else for others. Every site is taken to cover 0.2 nm², to match the calculated one, to ignore its neighbours and to trap each molecule that strikes it while it's empty. Desorption follows from that by detailed balance. “At once” marks a constant over kT/h, about 10¹³ s⁻¹, where this theory fails and no spread is given. A reaction's rate is how fast an unreacted site is converted for good, if that were its only reaction. A product can fall back until its by-product leaves, or until a further step uses it up, which is assumed to take a second. Only the time that a site spends unreacted is counted, so a rate can exceed that step's. A layer's group that leaves as a molecule counts as lost only once it's in the gas. An H atom that splits off an arriving molecule on a metal is assumed not to return. The rate includes the wait for a molecule, so it can't exceed the collisions, and methods that all reach that limit may still differ on the barrier. Tunnelling, other conformers and a weakly bound molecule's free gliding are left out, so the spread isn't the whole error. These are single steps on an ideal face, and not rates of growth.", "celsius": [150, 250, 350], "pressures_Pa": {"precursor": 10, "inhibitor": 100, "co-reactant": 100}}, "surfaces": {"Co(0001)": {"is": "bare Co(0001)", "work_function_eV": {"r²SCAN+rVV10": 5.11}}, "HfO₂": {"is": "amorphous HfO₂ with 6.7 OH per nm²", "note": "This is one patch of 1.2 nm² of one glass, whose sites differ from each other and from other patches'.", "slab's_band_edges_from_the_vacuum_eV": {"r²SCAN+rVV10": {"highest_filled": -5.69, "lowest_empty": -1.4}, "HSE06-D3(BJ)": {"highest_filled": -6.39, "lowest_empty": -1.07}}}}, "precursor_on_the_clean_surfaces": {"HfO₂": {"doubts": ["Some of these results are doubtful; see the notes after them."], "whole_molecule": {"held_by": "1 bond between its Hf and the face's O, 1 bond between its N and the face's Hf and 1 hydrogen bond between its N and the face's H", "shortest_distances_Å": {"its Hf to the face's O": 2.13, "its N to the face's Hf": 2.33, "its N to the face's H": 1.88}, "its_most_stretched_bond": "Hf–N, by 11%", "bader_charge_of_the_bound_molecule_e": 0.07, "binding_energy_eV": {"r²SCAN+rVV10": -2.19, "rev-vdW-DF2": -1.83, "optB88-vdW": -2.14, "HSE06-D3(BJ)": -2.18, "ωB97M-V": -2.24, "spread": "0.41 eV (19%)"}, "vibrations": "calculated", "desorption": {"log10_rate_constant_per_second": {"r²SCAN+rVV10": [-2.5, 2.2, 5.5], "rev-vdW-DF2": [5.7, 8.3], "optB88-vdW": [-1.9, 2.7, 5.9], "HSE06-D3(BJ)": [-2.4, 2.3, 5.5], "ωB97M-V": [-3.2, 5.0]}}}, "fastest_reaction_by_r²SCAN+rVV10_at_250_C": {"equation": "O–H* + Hf(NMe₂)₄ → O–Hf(NMe₂)₃* + HNMe₂", "doubts": ["Some of these results are doubtful; see the notes after them."], "sort": "exchange of its NMe₂ with the face's O–H", "lengths_at_its_top_Å": {"O–H, parting": 1.1, "Hf–O, forming": 2.56}, "desorption_barrier_of_the_by_product_eV": {"r²SCAN+rVV10": 1.08, "rev-vdW-DF2": 0.94, "optB88-vdW": 1.08, "HSE06-D3(BJ)": 0.92, "ωB97M-V": 1.17, "spread": "0.25 eV (23%)"}, "vibrations": "calculated and estimated", "notes_on_the_results": {"doubts": ["Another proposed path, which might be lower, came to nothing in DFT."]}}, "other_reactions": [{"equation": "Hf(NMe₂)₄ → HfC₈H₂₄N₄(H)*, with what it took from the face in brackets", "no_result": "DFT followed it, but its top, its product or its rate was unsound, so its values are left out. As calculated it wasn't clearly faster than those that are given, though it might be."}, {"equation": "Hf(NMe₂)₄ → Hf(NMe₂)₃* + NMe₂*", "no_result": "DFT followed it, but its top, its product or its rate was unsound, so its values are left out. As calculated it wasn't clearly faster than those that are given, though it might be."}], "notes_on_the_results": {"doubts": ["The face has rearranged under the bound molecule, in that 1 of its Hf–O bonds parted. The binding includes that, and no barrier to it was searched for."]}}, "Co(0001)": "It isn't given here."}, "inhibitor_on_the_clean_surfaces": {"Co(0001)": {"cell": "0.84 nm², 64 atoms before the gas, 3×3 k-points and 510 eV", "whole_molecule": {"held_by": "3 bonds between its C and the face's Co and 1 bond between its N and the face's Co", "shortest_distances_Å": {"its C to the face's Co": 2.02, "its N to the face's Co": 2.14}, "its_most_stretched_bond": "C–C, by 4%", "bader_charge_of_the_bound_molecule_e": -0.48, "binding_energy_eV": {"r²SCAN+rVV10": -2.09, "rev-vdW-DF2": -1.81, "optB88-vdW": -1.62, "spread": "0.47 eV (22%)"}, "vibrations": "calculated", "desorption": {"log10_prefactor_per_second_at_250_C": 18.7, "log10_rate_constant_per_second": {"r²SCAN+rVV10": [-6.0, -1.2, 2.0], "rev-vdW-DF2": [-2.6], "optB88-vdW": [-0.4, 3.3, 5.8]}}}, "fastest_reaction_by_r²SCAN+rVV10_at_250_C": {"equation": "aniline → NHPh* + H*, by N–H scission", "doubts": ["Some of these results are doubtful; see the notes after them."], "sort": "scission of its N–H bond", "lengths_at_its_top_Å": {"N–H, parting": 1.51}, "bader_charge_of_the_gas's_atoms_at_its_end_e": -1.28, "reaction_energy_eV": {"r²SCAN+rVV10": -2.14, "rev-vdW-DF2": -1.84, "optB88-vdW": -1.65, "spread": "0.49 eV (23%)"}, "vibrations": "calculated", "log10_prefactor_per_second_at_250_C": 13.1, "notes_on_the_results": {"doubts": ["By r²SCAN+rVV10 at 250 °C its H could return within a second, so its rate holds only if that H is carried off.", "Its reaction energy is that of a lower form of the product, to which no way was calculated."]}}, "other_reactions": [{"equation": "aniline → C₆H₆N* + H*, by C–H scission", "r²SCAN+rVV10": {"reaction_energy_eV": -1.42}}]}, "HfO₂": {"whole_molecule": {"held_by": "1 bond between its N and the face's Hf and 1 hydrogen bond between its H and the face's O", "shortest_distances_Å": {"its N to the face's Hf": 2.45, "its H to the face's O": 1.93}, "bader_charge_of_the_bound_molecule_e": 0.05, "binding_energy_eV": {"r²SCAN+rVV10": -1.4, "rev-vdW-DF2": -1.18, "optB88-vdW": -1.42, "HSE06-D3(BJ)": -1.54}, "vibrations": "calculated", "desorption": {"log10_prefactor_per_second_at_250_C": 18.3, "log10_rate_constant_per_second": {"r²SCAN+rVV10": [3.1, 6.0, 8.0], "rev-vdW-DF2": [5.7, 8.1, 9.7], "optB88-vdW": [5.8, 7.8], "HSE06-D3(BJ)": [1.4, 4.7, 6.9], "ωB97M-V": [1.9, 5.1, 7.2]}}}, "fastest_reaction_by_r²SCAN+rVV10_at_250_C": {"equation": "OH* + aniline → NHPh* + H₂O", "sort": "condensation of its N–H with the face's O–H group", "lengths_at_its_top_Å": {"N–H, parting": 1.44, "H–O, forming": 1.11, "Hf–N, forming": 2.28}, "reaction_energy_with_the_by_product_in_the_gas_eV": {"r²SCAN+rVV10": 0.28, "rev-vdW-DF2": 0.39, "optB88-vdW": 0.29, "HSE06-D3(BJ)": 0.1, "ωB97M-V": 0.25, "spread": "0.29 eV (104%)"}, "desorption_barrier_of_the_by_product_eV": {"r²SCAN+rVV10": 0.63, "rev-vdW-DF2": 0.58, "optB88-vdW": 0.65, "HSE06-D3(BJ)": 0.58, "ωB97M-V": 0.6, "spread": "0.07 eV (11%)"}, "vibrations": "calculated", "log10_prefactor_per_second_at_250_C": 13.2}, "other_reactions": [{"equation": "aniline → aniline*, which only swaps a proton with the face", "doubts": ["Some of these results are doubtful; see the notes after them."], "r²SCAN+rVV10": {"reaction_energy_eV": -1.37}, "notes_on_the_results": {"doubts": ["At 250 °C its product mostly falls back.", "Its saddle is very loose, or another motion's.", "Bonds other than its own changed too, and the energies include that.", "Its product is the whole molecule again, so its energy is no scission's, and its rate is only that of the swap."]}}]}}, "inhibitor_layers": {"Co(0001)": {"form": "a layer of C₆H₆N from aniline, held by N–Co and C–Co bonds (aniline → C₆H₆N* + ½ H₂)", "molecules_in_the_cell": 3, "molecules_per_nm2": 2.0, "height_Å": 2.6, "bonds_to_the_face": {"N–Co": {"for_each_molecule": 2.0, "mean_Å": 2.08}, "C–Co": {"for_each_molecule": 5.0, "mean_Å": 2.14}}, "share_of_the_face_hidden_from_above": 0.78, "widest_opening_from_above_Å": 2.1, "widest_opening_with_one_missing_Å": 7.0, "energy_of_adding_the_first_eV": {"r²SCAN+rVV10": -1.77, "rev-vdW-DF2": -1.46, "optB88-vdW": -1.27, "spread": "0.50 eV (28%)"}, "loss_by_H₂O": {"equation": "C₆H₆N* + H₂O → aniline + OH*", "doubts": ["Where a top has no imaginary vibration, its softest one is taken as the reaction's.", "Some of these results are doubtful; see the notes after them."], "reaction_energy_with_the_by_product_in_the_gas_eV": {"rev-vdW-DF2": 0.61, "optB88-vdW": 0.44}, "vibrations": "calculated", "log10_rate_per_molecule_per_second": {"r²SCAN+rVV10": [2.5, 3.6, 4.1], "rev-vdW-DF2": [-0.2, 2.4], "optB88-vdW": [1.8, 3.0, 3.7]}, "notes_on_the_results": {"doubts": ["Its top has no imaginary vibration among the atoms that were moved, so it's very flat, or needs more of the face to move.", "One of its bonds parts where no saddle was located, so its saddle is that of another stage.", "This is of H₂O's binding. The face has rearranged under the bound molecule, in that 2 of its Co–C and 1 of its Co–N bonds parted. The binding includes that, and no barrier to it was searched for.", "The layer is crowded, in that its weakest molecule gains 0.4 eV less than a lone one in r²SCAN+rVV10. Any one molecule's loss can relieve that, so a fast loss may only thin the layer."]}}}, "HfO₂": {"form": "a layer of C₆H₆N from aniline, held by N–Hf bonds, in place of some of the face's OH (aniline + OH* → C₆H₆N* + H₂O)", "molecules_in_the_cell": 5, "molecules_per_nm2": 4.2, "height_Å": 4.2, "bonds_to_the_face": {"N–Hf": {"for_each_molecule": 1.6, "mean_Å": 2.26}}, "share_of_the_face_hidden_from_above": 0.95, "widest_opening_from_above_Å": 1.2, "widest_opening_with_one_missing_Å": 2.3, "face's_protons_left_in_the_cell": {"O–H": 3}, "energy_of_adding_the_first_eV": {"r²SCAN+rVV10": 0.23, "rev-vdW-DF2": 0.34, "optB88-vdW": 0.24, "HSE06-D3(BJ)": 0.04, "ωB97M-V": 0.19, "spread": "0.30 eV (130%)"}, "loss_by_heat": {"equation": "C₆H₆N* + H* → aniline", "doubts": ["Some of these results are doubtful; see the notes after them."], "reaction_energy_with_the_by_product_in_the_gas_eV": {"r²SCAN+rVV10": 1.11, "rev-vdW-DF2": 0.84, "optB88-vdW": 1.06, "HSE06-D3(BJ)": 1.26, "ωB97M-V": 1.13, "spread": "0.42 eV (38%)"}, "vibrations": "calculated and estimated", "log10_rate_per_molecule_per_second": {"r²SCAN+rVV10": [4.8, 6.9], "rev-vdW-DF2": [6.7, 8.0], "optB88-vdW": [0.9, 4.2, 6.4], "HSE06-D3(BJ)": [0.2, 3.6, 5.9], "ωB97M-V": [0.3, 3.7, 6.0]}, "notes_on_the_results": {"doubts": ["A stretch of its way has no located saddle, and a higher one may lie there.", "Its top has no imaginary vibration among the atoms that were moved, so it's very flat, or needs more of the face to move.", "The layer is crowded, in that its weakest molecule gains 0.5 eV less than a lone one in r²SCAN+rVV10. Any one molecule's loss can relieve that, so a fast loss may only thin the layer."]}}, "loss_by_H₂O": {"equation": "C₆H₆N* + H₂O → aniline + OH*", "doubts": ["Some of these results are doubtful; see the notes after them."], "reaction_energy_with_the_by_product_in_the_gas_eV": {"r²SCAN+rVV10": -0.2, "rev-vdW-DF2": -0.23, "optB88-vdW": -0.03, "HSE06-D3(BJ)": 0.04, "ωB97M-V": -0.04, "spread": "0.27 eV (135%)"}, "vibrations": "calculated", "log10_rate_per_molecule_per_second": {"r²SCAN+rVV10": [4.2, 4.4, 4.0], "rev-vdW-DF2": [3.8, 3.4, 3.1], "optB88-vdW": [4.4, 4.0, 3.7], "HSE06-D3(BJ)": [3.1, 2.9, 2.7], "ωB97M-V": [3.3, 3.4, 3.1]}, "notes_on_the_results": {"doubts": ["A stretch of its way has no located saddle, and a higher one may lie there.", "One of its bonds parts where no saddle was located, so its saddle is that of another stage.", "The layer is crowded, in that its weakest molecule gains 0.5 eV less than a lone one in r²SCAN+rVV10. Any one molecule's loss can relieve that, so a fast loss may only thin the layer."]}}, "notes_on_the_results": {"doubts": ["At 200 °C, with the inhibitor at 100 Pa and what it gives off at 0.1 Pa, this layer's free energy is about 1.2 eV a cell above that of the clean face, by r²SCAN+rVV10 and a lone molecule's thermal terms. So it would fill only with more of the inhibitor, or less of that gas."]}}}, "precursor_on_a_full_layer": {"Co(0001)": {"cell": "1.47 nm², with 151 atoms in the slab and its layer, 2×2 k-points and a cutoff of 510 eV", "doubts": ["Some of these results are doubtful; see the notes after them."], "whole_molecule": {"held_by": "hydrogen bonding of its N to an inhibitor's H", "shortest_distances_Å": {"its N to an inhibitor's H": 2.16}, "height_of_its_Hf_above_the_undisturbed_layer's_highest_heavy_atom_Å": 3.4, "bader_charge_of_the_bound_molecule_e": 0.0, "binding_energy_eV": {"r²SCAN+rVV10": -0.87, "rev-vdW-DF2": -0.97, "optB88-vdW": -1.29, "spread": "0.42 eV (48%)"}, "vibrations": "estimated", "desorption": {"log10_prefactor_per_second_at_250_C": 19.1, "log10_rate_constant_per_second": {"r²SCAN+rVV10": [10.0, 11.8, 12.9], "rev-vdW-DF2": [8.9, 10.9, 12.2], "optB88-vdW": [5.1, 7.8, 9.6], "spread": [4.9, 4.0, 3.3]}}}, "fastest_reaction_by_r²SCAN+rVV10_at_250_C": {"equation": "Hf(NMe₂)₄ → C₈H₂₃HfN₄* + H*, by C–H scission", "doubts": ["Some of these results are doubtful; see the notes after them."], "sort": "scission of one of its C–H bonds", "lengths_at_its_top_Å": {"C–H, parting": 1.52}, "reaction_energy_eV": {"r²SCAN+rVV10": -0.42, "rev-vdW-DF2": -0.44, "optB88-vdW": -0.74, "spread": "0.32 eV (76%)"}, "vibrations": "estimated", "log10_prefactor_per_second_at_250_C": 11.0, "notes_on_the_results": {"doubts": ["By r²SCAN+rVV10 at 250 °C its H could return within a second, so its rate holds only if that H is carried off.", "Its saddle wasn't followed down to the reactants and the products.", "The search moved inhibitors by up to 1.9 Å across the face, and the energies include that. No barrier to those moves was calculated, so the layer may block more than this shows."]}}, "other_reactions": [{"equation": "Hf(NMe₂)₄ → Hf(NMe₂)₃* + NMe₂*", "doubts": ["Some of these results are doubtful; see the notes after them."], "r²SCAN+rVV10": {"reaction_energy_eV": -0.82}, "notes_on_the_results": {"doubts": ["At 250 °C its product mostly falls back.", "The search moved inhibitors by up to 2.7 Å across the face, and the energies include that. No barrier to those moves was calculated, so the layer may block more than this shows."]}}, {"equation": "[C₆H₅N]H* + Hf(NMe₂)₄ → [C₆H₅N]Hf(NMe₂)₃* + HNMe₂, where the inhibitor's group is in square brackets", "doubts": ["Some of these results are doubtful; see the notes after them."], "r²SCAN+rVV10": {"reaction_energy_with_the_by_product_in_the_gas_eV": -0.6}, "notes_on_the_results": {"doubts": ["Its saddle wasn't followed down to the reactants and the products."]}}], "notes_on_the_results": {"doubts": ["The search moved inhibitors by up to 2.2 Å across the face, and the energies include that. No barrier to those moves was calculated, so the layer may block more than this shows."]}}}, "precursor_on_a_layer_with_one_molecule_missing": {"Co(0001)": {"cell": "1.47 nm², with 138 atoms in the slab and its layer, 2×2 k-points and a cutoff of 510 eV", "doubts": ["Some of these results are doubtful; see the notes after them."], "whole_molecule": {"held_by": "no bond or hydrogen bond, going by distances", "shortest_distances_Å": {"its H to the face's Co": 2.33}, "height_of_its_Hf_above_the_undisturbed_layer's_highest_heavy_atom_Å": 2.5, "bader_charge_of_the_bound_molecule_e": -0.06, "binding_energy_eV": {"r²SCAN+rVV10": -1.25, "rev-vdW-DF2": -1.05, "optB88-vdW": -1.34, "spread": "0.29 eV (23%)"}, "vibrations": "estimated", "desorption": {"log10_prefactor_per_second_at_250_C": 19.1, "log10_rate_constant_per_second": {"r²SCAN+rVV10": [5.5, 8.1, 9.9], "rev-vdW-DF2": [7.9, 10.1, 11.5], "optB88-vdW": [4.4, 7.3, 9.2], "spread": [3.5, 2.3]}}}, "fastest_reaction_by_r²SCAN+rVV10_at_250_C": {"equation": "Hf(NMe₂)₄ → C₈H₂₃HfN₄* + H*, by C–H scission", "doubts": ["Its product was made from a whole precursor that had reached the metal, by moving one H atom, and no path to that form was searched.", "Some of these results are doubtful; see the notes after them."], "sort": "scission of one of its C–H bonds", "lengths_at_its_top_Å": {"C–H, parting": 1.87}, "reaction_energy_eV": {"r²SCAN+rVV10": -1.83, "rev-vdW-DF2": -1.39, "optB88-vdW": -1.53, "spread": "0.44 eV (24%)"}, "vibrations": "estimated", "log10_prefactor_per_second_at_250_C": 13.0, "notes_on_the_results": {"doubts": ["By r²SCAN+rVV10 at 250 °C its H could return within a second, so its rate holds only if that H is carried off."]}}, "other_reactions": [{"equation": "[C₆H₅N]H* + Hf(NMe₂)₄ → [C₆H₅N]Hf(NMe₂)₃* + HNMe₂, where the inhibitor's group is in square brackets"}], "notes_on_the_results": {"doubts": ["The whole precursor also has a lower state between the inhibitors. In r²SCAN+rVV10 it lies at -1.77 eV from the gas, and a held structure on that way in at -1.22. The rates don't wait in it, and so may be too high where it's cool."]}}}, "comparison": {"about": "These are calculated steps on ideal slabs, and no forecast of whether or where a film grows, even where the methods agree. A rule that we built on such steps called 22 of 50 published cases of selective deposition rightly (44%), where always saying “no selectivity” gets 25. What follows comes from the same states as the rates above. The precursor's uptake is how often an empty site gains it for at least a second. Where the bound molecule stays that long, every collision is assumed to count, less any that a calculated saddle before that state turns back. Otherwise it's the collisions times the chance of its likeliest reaction that leaves its central atom there. It has a range where a product can fall back or carry that atom off, or where the whole molecule, if it ignored its neighbours, would fill most sites but leaves within a second, as the further step that uses that state up takes a second or no time. Where r²SCAN+rVV10 has a by-product leave within that second, its calculated exit is the further step, and gives no range. By our own criterion the inhibitor stays where a lone molecule takes the layer's form within 100 s at 100 Pa, and then can't return to the gas within a second. A form that loses an H to a metal, or an acidic one to a bare metallic nitride's N or a metal's adsorbed O (whose hop to the metal is assumed), stays instead unless it's over 0.2 eV uphill in free energy, with that H adsorbed or gone as H₂ at 0.1 Pa, and always where we lack the H's energy. The layer is then taken to be complete, unless heat removes one of its molecules, or takes one over the top of a scission on a metal (other than a β hydrogen's), within a second, which may only thin it, and the precursor then has no rate. Nor has it where a form that wouldn't last crosses such a top, or loses one of two fragments other than H, sooner than it returns to the gas. Otherwise, where no form stays the surface is taken to be clean, though a few molecules may still break there, and where only another form does, whose layer wasn't calculated, the precursor has no rate. A layer is full by our own cut-off on what a further molecule gains, and a missing molecule's site is as it was before the inhibitor came. Further bonds, cross-links and reactions of a molecule's leftover ligands are left out, and only a few sorts of loss were searched. A form that has given off a by-product is assumed not to return, though on a hydroxylated oxide it might, by taking a neighbouring OH's proton.", "the_inhibitor's_fate": {"Co(0001)": {"note": "These leave out its decomposition, which has no calculated rate.", "r²SCAN+rVV10": ["stays unless it decomposes", "stays unless it decomposes", "stays unless it decomposes"], "rev-vdW-DF2": ["stays unless it decomposes", "stays unless it decomposes", "stays unless it decomposes"], "optB88-vdW": ["stays unless it decomposes", "stays unless it decomposes", "stays unless it decomposes"]}, "HfO₂": {"r²SCAN+rVV10": ["thins or decomposes", "thins or decomposes", "thins or decomposes"], "rev-vdW-DF2": ["thins or decomposes", "thins or decomposes", "thins or decomposes"], "optB88-vdW": ["thins or decomposes", "thins or decomposes", "thins or decomposes"], "HSE06-D3(BJ)": ["thins or decomposes", "thins or decomposes", "thins or decomposes"], "ωB97M-V": ["reacts too slowly to stay", "thins or decomposes", "thins or decomposes"]}}, "at_250_C": {}}, "run_times": {"about": "Measured hours of all the calculations that this pair draws on, most of which other records share. A card is a GPU.", "programs": ["dft", "dft", "PET-MAD-S 1.6.0", "PET-OMat-S 1.0.0", "simple-dftd3 1.7"], "r²SCAN+rVV10": {"core_hours": 2679.08}, "rev-vdW-DF2": {"core_hours": 140.05}, "optB88-vdW": {"core_hours": 138.99}, "HSE06-D3(BJ)": {"core_hours": 34.07, "card_hours": 0.3}, "ωB97M-V": {"core_hours": 98.83, "card_hours": 0.68}, "searches, and other runs": {"core_hours": 702.05, "card_hours": 0.42}}}